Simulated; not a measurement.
{"formula": "Ba2AlIrO6", "space_group": "Fm-3m", "property": "relaxed structure and formation energy", "method": {"name": "r²SCAN", "program": "Our DFT code, and our DFT code for spin–orbit coupling, in r²SCAN's locally collinear form", "known_error": "On oxides and halides in our tests, it missed measured formation enthalpies by 0.07 eV per atom and volumes by 1% on average. Its competing phases and elements may have used any of our builds. Put on one zero, their energies agreed within 0.13 meV per atom in nine of ten, but about one magnetic run in fifty ended in another state."}, "notes": ["A learned potential took the relaxation's first steps, and DFT finished it. No distortion of lower symmetry was looked for, except any that an order of spins or orbitals brings, so the crystal may be unstable against one.", "The values with spin–orbit coupling rest on a further run, with no atom moved and the spins started along c. All the others leave it out. In our tests on six compounds, our DFT code and VASP differed by 0.01 eV per atom on average in the coupling's effect on the formation energy.", "The hull is built from a list of measured and predicted phases of these elements, in the same method. Most of those were relaxed by a learned potential and then loosely by DFT, which in a few left the potential's cell as it was.", "In our tests the cohesive energies of 22 transition metals missed by 0.4 eV per atom on average, and a compound carries its elements' errors in proportion.", "The states at the Fermi level are averaged over about 0.1 eV.", "The formation energy is relative to bcc Ba, fcc Al, fcc Ir and O₂ molecules.", "Our list of phases has no other structure of this formula, so none was compared.", "Without a U, r²SCAN can turn an insulating oxide or halide with moments into a metal.", "The magnetic orders were compared without spin–orbit coupling, which is strong on Ir, and can change which is lowest.", "r²SCAN can give a metal moments that are too large, or that the real one lacks, and can choose the wrong order."], "caution": "Some of these results are doubtful; see the notes after them.", "values": {"formation_energy_eV_per_atom": -2.39, "energy_above_hull_meV_per_atom": 57, "cohesive_energy_eV_per_atom": 5.57, "band_gap_eV": 0.0, "states_at_fermi_level_per_eV_per_atom": 0.32, "unenhanced_sommerfeld_coefficient_mJ_per_K2_per_mol_of_atoms": 0.75, "density_g_per_cm3": 7.94, "volume_Å3_per_atom": 12.34, "magnetic_order": "ferromagnetic", "kind_of_order_is_decided_in_this_method": true, "net_moment_μB_per_formula_unit": 2.0, "formation_energy_with_spin_orbit_eV_per_atom": -2.407, "band_gap_with_spin_orbit_eV": 0.0, "states_at_fermi_level_with_spin_orbit_per_eV_per_atom": 0.22, "dimensions_of_bonding": 3, "is_polar": false, "nearest_neighbours_Å": {"Al–O": 1.95, "Ir–O": 2.0, "Ba–O": 2.79}, "neighbours": {"Ba": "12 O at 2.79 Å [BaO₁₂ cuboctahedron]", "Al": "6 O at 1.95 Å [AlO₆ octahedron]", "Ir": "6 O at 2.00 Å [IrO₆ octahedron]", "O": "1 Al at 1.95 Å, 1 Ir at 2.00 Å (Al–O–Ir 180°) and 4 Ba at 2.79 Å"}, "shortest_distances_of_other_pairs_Å": {"Ba–Al": 3.42, "Ba–Ir": 3.42, "Ba–Ba": 3.95, "Al–Ir": 3.95}, "lowest_mixture_of_other_formulas": [{"formula": "Ba2IrO5", "space_group": "Pnma", "share_of_atoms": 0.4, "formation_energy_eV_per_atom": -2.066, "structure_is_from": "Alexandria"}, {"formula": "BaAl2O4", "space_group": "P6_3", "share_of_atoms": 0.35, "formation_energy_eV_per_atom": -3.326, "structure_is_from": "the Materials Project"}, {"formula": "BaIrO3", "space_group": "Pnma", "share_of_atoms": 0.25, "formation_energy_eV_per_atom": -1.826, "structure_is_from": "our own calculations"}], "energy_above_that_mixture_meV_per_atom": 57}, "structure": {"cell": {"a": 7.903}, "sites": [["Ba", "8c", 0.25, 0.25, 0.25], ["Al", "4a", 0, 0, 0], ["Ir", "4b", 0.5, 0.5, 0.5], ["O", "24e", 0.247, 0, 0]], "relaxed_in": "r²SCAN", "before_relaxation": {"source": "a calculated one from the Alexandria database", "space_group": "Fm-3m", "cell": {"a": 7.992}, "sites": [["Ba", "8c", 0.25, 0.25, 0.25], ["Al", "4a", 0, 0, 0], ["Ir", "4b", 0.5, 0.5, 0.5], ["O", "24e", 0.2463, 0, 0]]}}, "notes_on_the_results": {"notes": ["Through its 12 O, Ba shares faces with 6 Ba, 4 Al and 4 Ir, and corners with 12 Ba. Through its 6 O, Al shares faces with 8 Ba, and corners with 6 Ir. Through its 6 O, Ir shares faces with 8 Ba, and corners with 6 Al.", "The BaIrO₃ in the mixture lies 11 meV per atom below a measured form, which is in space group C2/m (COD 4124001).", "The Ir ions lie on a symmetry axis and, by a rough count from the net moment, may have their d level partly filled. Uniform strains that split it led to no clearly lower state, but no run started from a Jahn–Teller distortion that alternates from ion to ion. So r²SCAN could have missed a gap that needs such a distortion, or an order of the orbitals or charges.", "By the formula's charges, its Ir has four 5d electrons, and in an octahedron spin–orbit coupling usually leaves such an ion with no moment (J = 0). So the real crystal may well have no moments on Ir, and no order of them. In our tests K₂OsBr₆ and Ba₂YIrO₆ kept their moments even with the coupling, though both are really non-magnetic (Warzanowski et al., doi:10.1103/PhysRevB.108.125120, 2023; and Hammerath et al., arXiv:1707.06027, 2017).", "The run with the coupling was started afresh, and also from larger moments. The starts ended within 0.1 meV per atom of each other, and the first is given.", "With spin–orbit coupling, Ir's spin density can point many ways within each atom, and r²SCAN has no unique form for that. The run with it takes the locally collinear form, which follows the spin's direction at each point. The gap and Ir's spin can depend strongly on that choice, and on the code. The projected form, which is our DFT code's default and takes only the spin along one axis, tends to give narrower gaps, and the multicollinear form wider ones. None is known to be the most accurate. We haven't tested this form's energies or densities of states against another code."]}, "run_times": {"relaxation_and_ground_state": ["The learned potential PET-MAD, first guess at the structure, which DFT may not use (10 atoms): 14 s on 4 vCPUs (Intel Xeon).", "Our DFT code, r²SCAN single point, 12 runs: from 8 s (10 atoms, 4×4×4 k-mesh, spin-polarised) to 22 s (10 atoms, 1,024 k-points, spin-polarised) on 4 vCPUs, summing to 2.7 min.", "Our DFT code, r²SCAN single point, 3 runs (spin-polarised): from 16 s (20 atoms, 512 k-points) to 25 s (40 atoms, 256 k-points) on 16 vCPUs (AMD EPYC), summing to 60 s.", "Our DFT code, r²SCAN relaxation, 3 runs (spin-polarised): from 6 s (10 atoms, 7×7×7 k-mesh, 4 steps) to 38 s (40 atoms, 256 k-points, 4 steps) on 16 vCPUs (AMD EPYC), summing to 56 s.", "Our DFT code, r²SCAN single point with band energies (10 atoms, 1,024 k-points, bands at 72 k-points, spin-polarised): 9 s on 16 vCPUs (AMD EPYC).", "Our DFT code, r²SCAN single point with band energies (10 atoms, 1,024 k-points, bands at 3 k-points, spin-polarised): 22 s on 4 vCPUs (Intel Xeon).", "Our DFT code, r²SCAN single point (10 atoms, 6×6×6 k-mesh, with the density of states on a finer mesh, spin-polarised): 83 s on 4 vCPUs (Intel Xeon).", "Our DFT code, r²SCAN+SOC single point, 2 runs (10 atoms, 6×6×6 k-mesh, with the density of states on a finer mesh): 2.2 to 5.7 min each on 4 vCPUs (Intel Xeon).", "Together these used 84 vCPU-minutes."]}}